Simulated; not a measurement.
{"formula": "CsMgPO4·6H2O", "space_group": "P6_3mc", "property": "Bader charges", "method": {"name": "r²SCAN+rVV10, with Bader's analysis of the density", "program": "our DFT code", "known_error": "In our tests on over 100 crystals, our DFT code's and VASP's mean charges of an element differed by 0.01 e in the median, and by about 0.3 e at most, in perchlorates, where our DFT code's match a calculation with all the electrons."}, "notes": ["Sites are numbered by element in the order of the structure's list, and are given only where an element's atoms differ by 0.05 e or more.", "A Bader charge is not an oxidation state: in a salt it's usually smaller, and in an alloy it also counts how the atoms share the space.", "Our own script averages the atoms' charges, and gives any maximum of the density on a bond between two like atoms of a non-metal or metalloid to those atoms.", "The remaining notes are on the crystal's structure and ground state.", "The gap in r²SCAN+rVV10 is typically 20 to 30% too narrow, by our tests."], "values": {"mean_charges_e": {"Cs": 0.91, "Mg": 1.79, "H": 0.64, "P": 3.86, "O": -1.43}, "charges_of_unlike_sites_e": {"O1": -1.54, "O2": -1.54, "O3": -1.36, "O4": -1.35}, "mean_basin_volumes_Å3": {"Cs": 38.5, "Mg": 4.6, "H": 1.5, "P": 2.8, "O": 17.4}}, "structure": {"cell": {"a": 6.8, "c": 12.026}, "sites": [["Cs", "2b", "1/3", "2/3", -0.0049], ["Mg", "2b", "1/3", "2/3", 0.3807], ["H", "6c", 0.116, 0.884, 0.4264], ["H", "6c", 0.1626, 0.8374, 0.5516], ["H", "12d", 0.0195, 0.393, 0.7439], ["P", "2a", 0, 0, 0.2219], ["O", "2a", 0, 0, 0.3503], ["O", "6c", 0.124, 0.876, 0.6805], ["O", "6c", 0.186, 0.814, 0.4722], ["O", "6c", 0.4801, 0.5199, 0.2838]], "relaxed_in": "r²SCAN+rVV10", "starting_structure": "a measured one from the Crystallography Open Database"}, "ground_state": {"method": "r²SCAN+rVV10", "program": "our DFT code", "energy_above_hull_meV_per_atom": 0, "magnetic_order": "none"}, "run_times": {"this_property": ["Our DFT code, r²SCAN+rVV10 single point with Bader charges (50 atoms, 108 k-points): 17 s on 16 vCPUs (AMD EPYC)."]}}